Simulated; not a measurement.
{"formula": "ScInS3", "space_group": "P2_1/m", "property": "phonon spectrum", "method": {"name": "harmonic phonons by finite displacements in r²SCAN+rVV10", "program": "The DFT code for the forces and phonopy 4.13 for the interpolation, with our own scripts for the force constants and sums", "known_error": "In our tests of r²SCAN on insulators without moments, the highest optical frequency at Γ, without any longitudinal shift, was typically 1.3% from the measured one (91 crystals) and the entropy at 298 K 1.2% (62), with nine in ten within about 6 and 4%, but one soft polar mode was 30% too low."}, "notes": ["The force constants are from frozen waves at 8 distinct wavevectors, on a superlattice that is at least 7 Å across.", "The LO–TO splitting is from Born charges and ε∞ found by perturbation theory with r²SCAN.", "The optical frequencies at Γ are without the shift of the longitudinal modes.", "The sums over the modes are given whether or not the crystal survives to each temperature, and leave out anharmonicity and thermal expansion.", "An instability between the calculated wavevectors could be missed, as could a weak one to a uniform strain.", "The Debye temperature is that of a Debye spectrum with the same mean frequency, and can lie far from the usual one, which rests on the sound waves.", "The dispersion's lines are in the reciprocal axes of the conventional cell, and run from Γ up to the wave that doubles the primitive cell. A point with * is interpolated, which is least sure for the lowest branches, and can make a real mode imaginary. At ζ = 0 the longitudinal modes have their shift for that direction. On a superlattice under 10 Å across, a low mode with * can be off by half or more, as one was in our test of HfVGe. Here the interpolation may well make the lowest modes too soft.", "Wavevectors q are in the reciprocal axes of the conventional cell.", "The remaining notes are on the crystal's structure and ground state.", "The gap in r²SCAN+rVV10 is typically 20 to 30% too narrow, by our tests."], "caution": "Some of these results are doubtful; see the notes after them.", "structure": {"cell": {"a": 6.499, "b": 3.853, "c": 9.941, "beta": 99.94}, "sites": [["Sc", "2e", 0.0118, 0.25, 0.1623], ["In", "2e", 0.5109, 0.25, 0.702], ["S", "2e", 0.1509, 0.25, 0.7251], ["S", "2e", 0.3126, 0.25, 0.3809], ["S", "2e", 0.7738, 0.25, 0.9316]], "relaxed_in": "r²SCAN+rVV10", "starting_structure": "a calculated one from the Alexandria database"}, "values": {"has_imaginary_modes": false, "highest_frequency_cm-1": 416, "optical_frequencies_at_gamma_cm-1": [28, 56, 65, 70, 76, 96, 113, 135, 171, 184, 186, 187, 187, 224, 246, 251, 254, 279, 288, 302, 305, 309, 316, 330, 348, 375, 385], "highest_longitudinal_frequency_at_gamma_cm-1": 416, "frequencies_at_zone_boundary_cm-1": {"q = (0, 0, 1/2)": [29, 29, 30, 42, 46, 78, 78, 83, 96, 114, 142, 157, 183, 186, 187, 192, 235, 246, 251, 267, 285, 295, 300, 304, 310, 316, 330, 371, 384, 404], "q = (1/2, 0, 1/2)": [33, 38, 56, 56, 63, 73, 89, 94, 95, 108, 126, 169, 180, 180, 186, 189, 214, 249, 253, 262, 282, 282, 308, 312, 314, 315, 327, 341, 394, 412], "q = (1/2, 0, 0)": [36, 46, 47, 53, 71, 73, 86, 95, 99, 110, 141, 152, 174, 186, 188, 192, 243, 249, 250, 253, 265, 291, 309, 309, 310, 315, 328, 342, 403, 410], "q = (0, 1/2, 1/2)": [42, 42, 85, 85, 110, 110, 114, 114, 128, 128, 166, 166, 191, 191, 214, 214, 245, 245, 261, 261, 282, 282, 296, 296, 307, 307, 363, 363, 376, 376], "q = (0, 1/2, 0)": [45, 45, 86, 86, 106, 106, 116, 116, 128, 128, 166, 166, 191, 191, 214, 214, 243, 243, 261, 261, 285, 285, 299, 299, 308, 308, 360, 360, 376, 376], "q = (1/2, 1/2, 1/2)": [46, 46, 73, 73, 86, 86, 113, 113, 134, 134, 166, 166, 196, 196, 210, 210, 239, 239, 263, 263, 292, 292, 301, 301, 310, 310, 355, 355, 363, 363], "q = (1/2, 1/2, 0)": [46, 46, 73, 73, 90, 90, 111, 111, 137, 137, 165, 165, 193, 193, 213, 213, 238, 238, 265, 265, 295, 295, 295, 295, 308, 308, 357, 357, 363, 363]}, "dispersion_cm-1": {"(ζ, 0, 0)": {"ζ = 0": [0, 0, 0, 28, 56, 65, 76, 78, 96, 113, 149, 171, 184, 186, 187, 187, 233, 246, 251, 254, 288, 294, 305, 308, 309, 316, 330, 354, 385, 414], "ζ = 1/4*": [14, 29, 46, 54, 57, 66, 75, 86, 95, 111, 145, 165, 181, 186, 188, 191, 234, 248, 252, 255, 275, 291, 307, 309, 312, 315, 329, 345, 395, 413], "ζ = 1/2": [36, 46, 47, 53, 71, 73, 86, 95, 99, 110, 141, 152, 174, 186, 188, 192, 243, 249, 250, 253, 265, 291, 309, 309, 310, 315, 328, 342, 403, 410]}, "(0, ζ, 0)": {"ζ = 0": [0, 0, 0, 28, 56, 65, 70, 77, 96, 113, 135, 171, 184, 186, 187, 195, 224, 251, 254, 279, 288, 295, 302, 305, 316, 330, 348, 371, 375, 385], "ζ = 1/4*": [30, 43, 50, 67, 84, 91, 98, 102, 126, 139, 151, 175, 181, 187, 205, 213, 233, 250, 253, 253, 272, 283, 295, 312, 317, 333, 355, 365, 374, 375], "ζ = 1/2": [45, 45, 86, 86, 106, 106, 116, 116, 128, 128, 166, 166, 191, 191, 214, 214, 243, 243, 261, 261, 285, 285, 299, 299, 308, 308, 360, 360, 376, 376]}, "(0, 0, ζ)": {"ζ = 0": [0, 0, 0, 28, 56, 65, 76, 94, 96, 113, 141, 171, 184, 186, 187, 187, 246, 248, 251, 254, 287, 288, 305, 305, 309, 316, 330, 371, 385, 403], "ζ = 1/4*": [16, 18, 28, 33, 52, 70, 77, 89, 96, 114, 141, 165, 183, 186, 187, 190, 240, 246, 251, 263, 286, 290, 303, 305, 309, 316, 330, 371, 384, 403], "ζ = 1/2": [29, 29, 30, 42, 46, 78, 78, 83, 96, 114, 142, 157, 183, 186, 187, 192, 235, 246, 251, 267, 285, 295, 300, 304, 310, 316, 330, 371, 384, 404]}}, "density_of_states": {"bin_width_cm-1": 25, "percent_of_modes": [1, 7, 6, 10, 7, 5, 6, 8, 6, 7, 8, 8, 10, 4, 6, 4, 1]}, "mean_frequency_cm-1": 206, "mean_frequency_by_element_cm-1": {"Sc": 204, "In": 117, "S": 237}, "debye_temperature_of_the_mean_frequency_K": 395, "widest_gap_cm-1": 0, "zero_point_energy_meV_per_atom": 38.3, "vibrational_free_energy_meV_per_atom": {"50 K": 38, "100 K": 34, "200 K": 16, "298 K": -11, "600 K": -136, "1000 K": -361}, "vibrational_entropy_J_per_K_mol_atoms": {"50 K": 4.0, "100 K": 10.6, "200 K": 22.4, "298 K": 31.0, "600 K": 47.5, "1000 K": 60.0}, "isochoric_heat_capacity_J_per_K_mol_atoms": {"50 K": 6.3, "100 K": 13.2, "200 K": 20.3, "298 K": 22.6, "600 K": 24.3, "1000 K": 24.7}, "isochoric_specific_heat_at_298_K_J_per_g_K": 0.441, "mean_on_site_force_constant_N_per_m": {"Sc": 130, "In": 160, "S": 123}, "rms_displacement_along_one_axis_at_298_K_Å": null, "rms_displacement_along_one_axis_at_0_K_Å": null, "rms_displacement_by_axis_at_298_K_Å": null}, "ground_state": {"method": "r²SCAN+rVV10", "program": "dft", "energy_above_hull_meV_per_atom": 77, "magnetic_order": "none"}, "notes_on_the_results": {"notes": ["No mode is imaginary at the wavevectors that were calculated. Between them the interpolation dips to 6i cm⁻¹ in a few modes, which is probably its own error. Calculated directly at q = (1/8, 0, 0), where it gave 6i, the lowest mode is 9 cm⁻¹.", "The zone's boundary is listed only where a wave doubles the cell. The softest mode there has 41% of its kinetic energy on S, 38% on In and 21% on Sc, and moves the atoms mostly along b.", "The spectrum has no gap wider than 6 cm⁻¹.", "The displacements are unsettled and may be far off, and the sums at 50 to 200 K are less sure than the rest, since they rest on the longest waves, which the interpolation makes too soft.", "The remaining notes are on the crystal's structure and ground state.", "Another structure of this formula, one from Alexandria in space group Cmc2_1, lies 24 meV per atom below the crystal."]}, "run_times": {"this_property": ["r²SCAN+rVV10 single point (10 atoms, 128 k-points): 31 s on 4 vCPUs (Intel Xeon).", "r²SCAN+rVV10 single point, 93 runs: from 10 s (10 atoms, 128 k-points) to 3.1 min (80 atoms, 24 k-points) on 16 vCPUs (AMD EPYC), summing to 54 min.", "r²SCAN DFPT permittivity and Born charges with their ground state (10 atoms, 60 k-points, further k-points of its own for the field's response): 26 s on 16 vCPUs (AMD EPYC).", "phonopy, phonon spectrum and thermal properties from given force constants (10 atoms): 2 s on 4 vCPUs (AMD EPYC).", "phonopy, phonon density of states from given force constants (10 atoms): 2 s on 4 vCPUs (AMD EPYC).", "phonopy, phonon dispersion from given force constants (10 atoms): 1 s on 4 vCPUs (AMD EPYC).", "Together these used 15 vCPU-hours."]}}